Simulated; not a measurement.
{"subject": "Diffusion of one O adatom on bare MgO(100)", "series": ["Adatoms on bare MgO(100), in which the adatom changes", "O adatoms on bare faces of compounds and semiconductors, in which the substrate changes"], "substrate": "The cell has Mg₄₈O₄₈ and one adatom, in 11.87 × 11.87 Å at 90°, and is 19.7 Å high. The slab was cut from the bulk crystal, with 3 planes, of which the lowest is held. Its back is bare. Its lattice constants are r²SCAN+rVV10's. The clean slab was relaxed in each semilocal method, also from one random shake, which found nothing lower by over 0.02 eV.", "method": {"r²SCAN+rVV10": "Plane-wave PAW in the DFT code, with a cutoff of 570 eV (the middle of a smooth one), 2 × 2 k-points shifted off Γ, Gaussian smearing of 0.01 eV extrapolated to zero, and a dipole correction. Spin is collinear, with a free moment. Each site and saddle is converged to 0.03 eV/Å on DFT's own forces, and each saddle's DFT curvature along its path is negative or nearly zero, unless a doubt says otherwise. Forces had an SCF tolerance of 1e-6 eV an atom, which is looser than the default. Each energy had the default, and the program's search for lower electronic states.", "rev-vdW-DF2": "Converged in the same way in the same cell, with a cutoff of 510 eV. r²SCAN+rVV10's points didn't give its barriers, so it had a search of its own, from those paths.", "PBEsol": "Converged in the same way in the same cell, with a cutoff of 510 eV. r²SCAN+rVV10's points didn't give its barriers, so it had a search of its own, from those paths.", "HSE06+D3(BJ)": "Single points on r²SCAN+rVV10's structures, at 510 eV, with the search for lower electronic states. D3 has its published weights, under which its coefficients can jump along a path, so the barriers are HSE06's without it. Only each route's highest saddle was repeated.", "search": "The learned potential PET-MAD-S v1.6.0 and then PET-OMat-S v1.0.0, corrected to this case's 51 r²SCAN+rVV10 points, proposed the structures. From 6 unlike places it found 3 sites and traced 6 paths between sites. Exchange with the surface's atoms isn't covered. Every energy here is DFT's, but which sites a saddle joins, and the stability of each point in other directions, rest on that corrected potential. Further rounds let routes stop at minima beneath the surface that lie above the lowest site, but DFT converged no lower route, so the sites and routes are the earlier rounds'.", "left_out": "The energies have no zero-point or thermal part, and no spin–orbit coupling. The cell is neutral, and the surface has no defects but those named."}, "known_errors": ["Against 87 measured barriers on flat faces, mostly of metals, r²SCAN+rVV10's median error is 26% (0.08 eV), more often too high than too low, which misses our mark of 20%. Between cases that share an adatom or a substrate and differ by over 0.1 eV, it has the right order in 169 of 186 pairs, with a mean error of 47% of the mean difference. The measurements have errors too, and those of different laboratories sometimes differ severalfold. Only 9 of them aren't on metals (Ge(001), Si(001), TiO2(110), graphene), and there the median error is 31% (0.09 eV), or 26% in PBEsol.", "Against 26 measured adsorption energies of metal atoms, nearly all on metals, r²SCAN+rVV10's median error is 26% (0.53 eV; always guessing the measured median gives 15%), and it binds too strongly in 21. That misses our mark of 10%.", "A harder search from other starts, begun on another potential, was made for 19 random cases of this sort (4 slower ones, on the less symmetric faces above all, had not ended, and may do worse). It changed 1 of 18 barriers by over 0.03 eV (+0.12 eV), and 3 more had a value in only one of the searches. Rearranged structures are only met by chance, and it met one over 0.1 eV below the usual search's lowest in 4 of those cases. In one its lowest site was 0.1 eV (3%) lower.", "Thicker or wider slabs of this sort weren't tried with an adatom."], "meanings": "An adsorption energy is from the clean slab and the free atom, and is negative where the atom binds. A barrier for hopping is the highest saddle on the lowest route that was found from the adatom's lowest site to a copy of it, less that site's energy. A structure counts as rearranged, and not as a site, if an atom of the slab has left its place, or if the adatom lies over 2 Å below where it would touch the slab from above (by covalent radii).", "energies_eV": {"adsorption energy": {"r²SCAN+rVV10": -2.156, "rev-vdW-DF2": -2.442, "PBEsol": -2.716}}, "not_found": ["r²SCAN+rVV10 has no barrier for hopping in the easiest direction, as it didn't converge on a saddle at the top of the path.", "rev-vdW-DF2 has no barrier for hopping in the easiest direction, as it didn't converge on a saddle at the top of the path.", "PBEsol has no barrier for hopping in the easiest direction, as it didn't converge on a saddle at the top of the path."], "agreement_between_methods": ["The adsorption energy spans 0.560 eV among these 3 methods, or 23% of their mean size.", "They agree on the sign of each energy that more than one of them gives."], "sites_and_saddles_in_r²SCAN+rVV10": {"lowest site": {"nearest_neighbours_A": "1 O at 1.51, 2 Mg at 2.08", "height_over_the_clean_slab's_outermost_atom_A": 1.17, "most_displaced_atom_of_the_slab": "O, by 0.23 Å", "adatom's_Bader_charge_e": -0.78, "adatom's_Hirshfeld_moment_muB": 0.0, "highest_filled_and_lowest_empty_level_at_the_sampled_k_points_from_the_vacuum_eV": {"r²SCAN+rVV10": [-5.19, -1.35]}, "atoms_around_the_adatom_A": "O 0.00 0.00 0.00; O 0.83 0.00 -1.27; Mg -0.93 1.50 -1.09; Mg -0.93 -1.50 -1.09; O -2.43 0.00 -1.23; Mg 2.17 1.55 -1.19; Mg 2.17 -1.55 -1.19; O 0.63 2.96 -1.16; O 0.63 -2.96 -1.16; Mg 0.60 0.00 -3.34; O -0.86 1.47 -3.26; O -0.86 -1.47 -3.26; O 3.61 0.00 -1.16; O -2.36 2.97 -1.15; O -2.36 -2.97 -1.15; Mg -2.36 0.00 -3.28; O 2.10 1.48 -3.28; O 2.10 -1.48 -3.28"}, "other site 1": {"energy_over_the_lowest_site_eV": 0.753, "nearest_neighbours_A": "2 Mg at 2.10", "height_over_the_clean_slab's_outermost_atom_A": 1.51, "most_displaced_atom_of_the_slab": "O, by 0.10 Å", "adatom's_Bader_charge_e": -0.62, "adatom's_Hirshfeld_moment_muB": 1.27, "cell's_moment_muB": 2.0, "highest_filled_and_lowest_empty_level_at_the_sampled_k_points_from_the_vacuum_eV": {"r²SCAN+rVV10": [-5.82, -4.0], "HSE06+D3(BJ)": [-6.44, -3.42]}, "atoms_around_the_adatom_A": "O 0.00 0.00 0.00; Mg 0.00 -1.51 -1.46; Mg 0.00 1.51 -1.46; O 1.56 0.00 -1.58; O -1.56 0.00 -1.58; O -1.49 -2.97 -1.51; O -1.49 2.97 -1.51; O 1.49 2.97 -1.51; O 1.49 -2.97 -1.51; Mg -2.99 -1.51 -1.56; Mg 2.99 -1.51 -1.56; Mg -2.99 1.51 -1.56; Mg 2.99 1.51 -1.56; O 0.00 -1.48 -3.62; O 0.00 1.48 -3.62; Mg 1.47 0.00 -3.65; Mg -1.47 0.00 -3.65"}}, "in_the_other_searches": {"rev-vdW-DF2": {"lowest site": {"nearest_neighbours_A": "1 O at 1.53, 2 Mg at 2.09", "size_of_the_adatom's_moment_muB": 0.0}}, "PBEsol": {"lowest site": {"nearest_neighbours_A": "1 O at 1.50, 2 Mg at 2.07", "size_of_the_adatom's_moment_muB": 0.0}}}, "clean_surface": {"band_edges_on_a_Γ_centred_2x2_mesh_from_the_vacuum_eV": {"r²SCAN+rVV10": [-5.46, -1.36], "HSE06+D3(BJ)": [-6.11, -1.22]}, "the_same_at_the_k_points_of_the_adatom's_runs,_which_can_miss_the_edges": {"r²SCAN+rVV10": [-5.54, -1.15], "HSE06+D3(BJ)": [-6.19, -1.01]}}, "free_atom": {"moment_muB": {"r²SCAN+rVV10": 2.0, "rev-vdW-DF2": 2.0, "PBEsol": 2.0, "HSE06+D3(BJ)": 2.0}}, "run_times": ["r²SCAN+rVV10 relaxation of a clean slab (96 atoms): 101 s on 16 vCPUs (AMD EPYC).", "search for sites and paths on the learned potential PET-MAD-S v1.6.0 (97 atoms): 100 s on 8 vCPUs (AMD EPYC).", "r²SCAN+rVV10 single points that steer the search in the DFT code, 3 runs (97 atoms): 252 to 696 s each on 16 vCPUs (AMD EPYC).", "search for sites and paths on the learned potential PET-OMat-S v1.0.0, corrected to the DFT points so far, 14 runs (97 atoms): 80 to 670 s each on 8 vCPUs (AMD EPYC, Intel Xeon).", "r²SCAN+rVV10 points that settle a minimum, and its search for lower states, in the DFT code, 4 runs (97 atoms): 255 to 1,241 s each on 16 vCPUs (Intel Xeon).", "r²SCAN+rVV10 points that settle a saddle, and its search for lower states, in the DFT code, 5 runs (97 atoms): 344 to 963 s each on 16 vCPUs (AMD EPYC, Intel Xeon, Intel Xeon 6975P-C).", "r²SCAN+rVV10 single point of a clean slab, with the search for lower states, in the DFT code (96 atoms): 78 s on 16 vCPUs (AMD EPYC).", "r²SCAN+rVV10 states of a free atom in the DFT code (1 atoms): 51 s on 8 vCPUs (AMD EPYC).", "r²SCAN+rVV10 single point of a clean slab, for its band edges, in the DFT code (96 atoms): 11 s on one H200.", "rev-vdW-DF2 relaxation of a clean slab, 2 runs (96 atoms): 23 to 86 s each on 16 vCPUs (AMD EPYC).", "rev-vdW-DF2 single point of a clean slab, with the search for lower states, in the DFT code (96 atoms): 56 s on 16 vCPUs (AMD EPYC).", "rev-vdW-DF2 states of a free atom in the DFT code (1 atoms): 38 s on 8 vCPUs (AMD EPYC).", "rev-vdW-DF2 points that settle a minimum, and its search for lower states, in the DFT code, 2 runs (97 atoms): 360 to 446 s each on 16 vCPUs (Intel Xeon 6975P-C).", "rev-vdW-DF2 single points that steer the search in the DFT code, 3 runs (97 atoms): 132 to 168 s each on 16 vCPUs (AMD EPYC, Intel Xeon).", "rev-vdW-DF2 points that settle a saddle, and its search for lower states, in the DFT code, 2 runs (97 atoms): 135 to 210 s each on 16 vCPUs (AMD EPYC, Intel Xeon 6975P-C).", "PBEsol relaxation of a clean slab, 2 runs (96 atoms): 11 to 59 s each on 16 vCPUs (AMD EPYC).", "PBEsol single point of a clean slab, with the search for lower states, in the DFT code (96 atoms): 64 s on 16 vCPUs (AMD EPYC).", "PBEsol states of a free atom in the DFT code (1 atoms): 16 s on 8 vCPUs (AMD EPYC).", "PBEsol points that settle a minimum, and its search for lower states, in the DFT code, 2 runs (97 atoms): 245 to 267 s each on 16 vCPUs (AMD EPYC, Intel Xeon 6975P-C).", "PBEsol single points that steer the search in the DFT code, 2 runs (97 atoms): 113 to 229 s each on 16 vCPUs (AMD EPYC 9755, Intel Xeon).", "PBEsol points that settle a saddle, and its search for lower states, in the DFT code, 2 runs (97 atoms): 149 to 367 s each on 16 vCPUs (AMD EPYC 9755, Intel Xeon).", "HSE06+D3(BJ) single point of a clean slab, with the search for lower states, in the DFT code (96 atoms): 37 s on one H200.", "HSE06+D3(BJ) states of a free atom in the DFT code (1 atoms): 41 s on 8 vCPUs (AMD EPYC).", "HSE06+D3(BJ) single point of a clean slab, for its band edges, in the DFT code (96 atoms): 11 s on one H200.", "HSE06+D3(BJ) single points, with the search for lower states, in the DFT code (97 atoms): 56 s on one H100."]}